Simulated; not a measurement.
{"formula": "BaAl2O(BO3)2", "space_group": "R32", "property": "lattice thermal conductivity", "of": {"temperature_K": 300}, "method": {"name": "the phonons' Boltzmann equation with three-phonon, four-phonon and isotope scattering, and wave-like tunnelling between branches, on forces from r²SCAN", "program": "The DFT code, phono3py 4.13 and FourPhonon 1.3, with our own scripts for the force constants", "known_error": "In our tests near 300 K, some in PBEsol, crystals that were too anharmonic for this method or had imaginary modes came out at 0.3 to 4 times the measured value."}, "notes": ["The crystal is taken as perfectly ordered, and any mixing of its elements on one kind of site, as in a solid solution, would usually lower the conductivity, and greatly if their masses differ widely.", "An element's sites are numbered in the order in which the structure lists them.", "Wavevectors q are in the reciprocal axes of the conventional cell.", "The remaining notes are on the crystal's structure and ground state.", "The gap in r²SCAN is typically 20 to 30% too narrow, by our tests."], "caution": "Some of these results are doubtful; see the notes after them.", "structure": {"cell": {"a": 5.022, "c": 24.519}, "sites": [["Ba", "3a", 0, 0, 0], ["Al", "6c", 0, 0, 0.4315], ["B", "6c", 0, 0, 0.2632], ["O", "3b", 0, 0, 0.5], ["O", "18f", 0.0269, 0.5748, 0.9328]], "relaxed_in": "r²SCAN", "starting_structure": "a calculated one from the Materials Project"}, "values": {"conductivity_W_per_m_K": null}, "ground_state": {"method": "r²SCAN", "program": "dft", "energy_above_hull_meV_per_atom": 18, "magnetic_order": "none"}, "notes_on_the_results": {"notes": ["The conductivity isn't settled, since the calculation gives its phonons a mean width of 8.1% of their frequencies, which is too wide for the method, whose limit is 8%. That width may be the method's error, since the crystal has stiff bonds, with phonons up to 1406 cm⁻¹, and where such bonds swing, as in a molecular ion, this method can overstate four-phonon scattering. Without four-phonon scattering, whose calculated rates are unsure once they are so high, the mean width would be 3.3%. The fitted force constants give no imaginary phonon.", "The solution itself came to 1.50 W/(m K), as a mean over directions. That and the figures below may be far off, and count as no values. In our tests, crystals that were too anharmonic mostly came out at 0.4 to 0.9 times their measured conductivities, but CuI at 4 times. The force constants were fitted to the forces in 118 randomly displaced supercells, with Born charges found by perturbation theory with r²SCAN.", "By direction, the solution came to 1.76 W/(m K) in the plane of a and b, and 0.98 along c.", "The heat capacity is 1.75 MJ/(m³ K). In displacements as large as classical thermal motion's, the cubic forces are 14% of the harmonic ones. The strongest bonds set that figure, which says little of a loosely held atom. Over all the modes, most of which carry little heat, the phonons' widths are on average 8.1% of their frequencies, and would be 3.3% without four-phonon scattering. Four-phonon collisions make 44% of the scattering of those that carry the heat.", "Half of the heat is carried by phonons below 127 cm⁻¹, and nine tenths below 451, in a spectrum that reaches 1406 and whose widest gap runs from 781 to 1060. Half is carried by free paths of over 1.3 nm, in modes that hold 9.3% of the heat capacity. Half is carried by phonons that are faster than 2.8 km/s, and half by those that live longer than 0.50 ps. These medians follow whichever modes still carry the heat, so more scattering can raise them.", "By frequency, in steps of 100 cm⁻¹ from zero, the shares of the heat are 45, 23, 15, 7, 6 and 2%, with 3% above 600. By branch, counted from the lowest at each wavevector, the first 6 carry 13, 13, 8, 5, 6 and 3%, and the other 30 together 53%.", "These are the 8 modes with the largest shares of the heat on this mesh of 729 wavevectors, each with its number of equivalent wavevectors, its frequency, speed and lifetime, and their joint share: branch 5 at q = (1/9, 0, 0), ×6, 65 cm⁻¹, 6.4 km/s, 1.3 ps, 2.2%; branch 1 at q = (1/9, 0, 0), ×6, 17 cm⁻¹, 2.1 km/s, 12 ps, 2.2%; branch 1 at q = (1/9, 0, 1/3), ×6, 26 cm⁻¹, 3.6 km/s, 4.2 ps, 1.8%; branch 2 at q = (1/9, 0, 0), ×6, 37 cm⁻¹, 3.6 km/s, 3.2 ps, 1.8%; branch 5 at q = (1/9, 0, 1/3), ×6, 68 cm⁻¹, 5.9 km/s, 1.1 ps, 1.2%; branch 2 at q = (1/9, 0, 1/3), ×6, 35 cm⁻¹, 3.4 km/s, 3.2 ps, 1.2%; branch 3 at q = (0, 0, 1/3), ×2, 28 cm⁻¹, 6.2 km/s, 4.6 ps, 1.1%; branch 1 at q = (0, 1/9, 1/3), ×6, 27 cm⁻¹, 2.8 km/s, 3.3 ps, 0.9%. The modes nearest Γ also stand for the longer waves that the mesh misses, so their shares, and those of the lowest frequencies, depend on the mesh. The four-phonon rates are sampled at random, so the lifetime and share of a mode that is scattered mostly that way can be far off.", "It would be 88% higher without four-phonon scattering, the same with one isotope of each element, and 2% lower by relaxation times, which treat every collision as resisting the flow. Tunnelling between modes gives 34% of it, or 0.51 W/(m K), which is left out of the shares of the heat above. Our own correction for the longest sound waves, which phono3py's mesh samples poorly, gives 4% of the conductivity. In grains of 100 nm, whose walls scatter every phonon, it is 1.46 W/(m K), or 97% as much. Of the heat in those grains, tunnelling aside, half is carried below 131 cm⁻¹ and nine tenths below 454, and the lowest three branches carry 32%. With the bulk crystal's tunnelling, the conductivity within such a grain is 1.72 W/(m K) along a, 1.72 along b and 0.94 along c. Tunnelling isn't calculated again for the mean values without four-phonon scattering, with one isotope of each element and in grains, but is held at 0.51 W/(m K).", "By the fitted force constants, the lowest optical mode at Γ is 41 cm⁻¹, with 81% of its kinetic energy on O (61% on O2 and 20% on O1) and 11% on Al; and the lowest mode of the waves that double the cell, at q = (0, 0, 3/2), is 18 cm⁻¹, moving the atoms mostly perpendicular to c, with 41% of its kinetic energy on O (41% on O2), 39% on Ba and 12% on Al. Under 40 cm⁻¹ the fit can be off by tens of cm⁻¹, and can hide a weak instability.", "At 300 K its phonons are strongly damped. Heat then also shifts their frequencies, which is left out, and can change the value by a third or more. The widths and the four-phonon share may be too high, and the conductivity too low, since the crystal has stiff bonds, with phonons up to 1406 cm⁻¹, and where such bonds swing, as in a molecular ion, this method can overstate four-phonon scattering.", "In its harmonic spectrum, by frozen waves, a mode at Γ or on the zone's boundary is too soft, beside the calculation's noise, to be sure of its frequency or that it's real."]}, "run_times": {"this_property": ["Drawing of randomly displaced supercells: 2 s on 4 vCPUs (AMD EPYC).", "r²SCAN single point, 62 runs: from 8 s (36 atoms, 6 k-points) to 25 s (60 atoms, 4 k-points) on 4 vCPUs (AMD EPYC), summing to 17 min.", "r²SCAN single point, 60 runs: from 6 s (60 atoms, 6 k-points) to 15 s (60 atoms, 2×2×2 k-mesh) on 16 vCPUs (AMD EPYC), summing to 8.8 min.", "r²SCAN DFPT permittivity and Born charges with their ground state (12 atoms, 64 k-points, further k-points of its own for the field's response): 9 s on 16 vCPUs (AMD EPYC).", "phono3py and FourPhonon, phonon Boltzmann transport with three-phonon scattering and randomly sampled four-phonon processes, after a fit of force constants to given forces (12 atoms, 729 three-phonon q-points): 3.6 min on 16 vCPUs (AMD EPYC).", "Together these used 4.5 vCPU-hours."]}}